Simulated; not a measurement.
{"material": "amorphous Co₆₀P₂₀Zr₁₅Si₅", "nominal_atomic_percent": {"Co": 60.0, "P": 20.0, "Si": 5.0, "Zr": 15.0}, "how_its_cells_were_made": "The learned potential PET-OMat-S 1.0 cooled 4 melts of about 100 atoms (starting temperature 1800 to 2100 K) at 20 to 23 K/ps, with its pressure corrected to DFT's, to 45% of their starting temperature, and then to 300 K in a few ps. VASP, in r²SCAN at one k-point, with collinear spin from a ferromagnetic start, then relaxed each glass's atoms and volume at 0 K. So fast a quench leaves more disorder than a real glass has, and the composition may really crystallise or unmix.", "cell": "Number 1 of 2. One cell's values scatter about the glass's.", "atoms_in_the_cell": {"Co": 60, "P": 20, "Si": 5, "Zr": 15}, "structure": {"method": "A learned potential's quench, relaxed in r²SCAN by VASP.", "cubic_cell_side_angstrom": 10.773, "positions_angstrom": {"Co": [[7.09, 0.49, 5.55], [10.64, 1.02, 4.39], [4.72, 10.2, 5.34], [1.41, 4.19, 0.49], [3.7, 2.98, 10.53], [4.78, 4.8, 5.7], [10.37, 3.55, 5.27], [1.13, 1.33, 6.68], [2.7, 7.12, 0.36], [8.04, 2.65, 0.72], [9.67, 7.93, 2.82], [1.9, 2.56, 4.58], [8.39, 6.06, 2.17], [4.36, 9.24, 10.69], [2.85, 4.97, 7.57], [6.93, 5.98, 6.64], [1.3, 4.83, 3.16], [1.63, 3.13, 8.81], [7.27, 4.66, 8.66], [0.92, 5.68, 9.26], [7.55, 0.38, 1.49], [7.78, 7.38, 4.4], [3.5, 6.25, 4.09], [5.39, 7.53, 5.15], [7.9, 6.87, 8.62], [10.02, 7.89, 5.14], [4.79, 5.89, 9.79], [8.87, 4.77, 10.45], [5.38, 0.61, 7.49], [1.1, 8.79, 1.67], [8.52, 10.03, 3.68], [5.38, 7.18, 7.88], [1.6, 0.48, 2.69], [9.23, 1.87, 6.5], [0.53, 0.04, 10.74], [8.41, 2.26, 9.01], [10.03, 1.24, 1.89], [5.8, 3.88, 3.63], [3.23, 0.47, 1.02], [3.8, 0.93, 3.61], [2.65, 2.76, 2.25], [6.76, 5.93, 0.38], [9.76, 3.9, 1.94], [9.23, 5.7, 5.99], [3.04, 10.21, 6.95], [6.38, 8.08, 9.87], [10.39, 2.64, 10.5], [6.98, 9.32, 7.36], [10.44, 7.47, 7.62], [0.7, 9.96, 8.24], [6.18, 3.46, 10.32], [5.15, 4.44, 8.01], [8.28, 4.53, 4.06], [8.62, 7.51, 0.24], [6.1, 10.76, 3.36], [3.18, 8.4, 5.49], [9.49, 9.6, 1.06], [0.42, 8.26, 10.1], [1.21, 8.81, 4.08], [5.73, 6.52, 2.78]], "P": [[9.84, 6.62, 9.48], [1.47, 3.54, 6.6], [7.19, 4.25, 1.94], [4.92, 2.4, 8.74], [3.78, 6.54, 6.39], [8.44, 7.75, 6.67], [2.22, 9.35, 10.69], [4.95, 7.3, 0.77], [7.66, 0.7, 7.6], [0.46, 2.7, 2.99], [6.5, 5.63, 4.61], [2.84, 4.96, 9.79], [5.31, 10.51, 1.39], [1.98, 7.03, 2.8], [9.06, 0.83, 10.72], [10.56, 10.04, 3.0], [3.48, 4.0, 4.02], [10.04, 5.79, 3.81], [5.66, 1.81, 4.51], [6.71, 9.25, 4.81]], "Si": [[2.15, 0.09, 4.96], [1.15, 8.75, 6.41], [10.69, 1.32, 8.58], [1.66, 1.99, 0.39], [4.84, 9.4, 8.4]], "Zr": [[3.85, 8.87, 2.93], [5.33, 2.25, 1.79], [8.24, 2.04, 3.64], [7.1, 3.29, 6.36], [0.1, 6.3, 1.15], [9.65, 10.21, 6.19], [6.39, 0.53, 9.92], [3.86, 5.09, 1.6], [3.79, 2.33, 6.35], [10.03, 4.16, 7.95], [1.2, 6.08, 5.67], [2.61, 7.7, 8.49], [8.99, 9.39, 9.18], [2.82, 0.64, 9.05], [7.05, 8.54, 1.97]]}}, "density": {"method": "The volume that VASP's r²SCAN gave after the learned potential's quench.", "known_error": "Against 31 measured amorphous metals it was 3% high on average, and its root-mean-square error in a change was 9%.", "g_per_cm3": 7.52}}